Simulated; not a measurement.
{"formula": "K3Pt2O4", "space_group": "Cmcm", "property": "Bader charges", "method": {"name": "r²SCAN, with Bader's analysis of the density", "program": "our DFT code", "known_error": "In our tests on over 100 crystals, our DFT code's and VASP's mean charges of an element differed by 0.01 e in the median, and by about 0.3 e at most, in perchlorates, where our DFT code's match a calculation with all the electrons."}, "notes": ["Sites are numbered by element in the order of the structure's list, and are given only where an element's atoms differ by 0.05 e or more.", "A Bader charge is not an oxidation state: in a salt it's usually smaller, and in an alloy it also counts how the atoms share the space.", "Our own script averages the atoms' charges, and gives any maximum of the density on a bond between two like atoms of a non-metal or metalloid to those atoms.", "The values leave out spin–orbit coupling.", "The remaining notes are on the crystal's structure and ground state.", "The ground state's two gaps alone don't show whether spin–orbit coupling has inverted the bands.", "r²SCAN can choose the wrong magnetic order, or give one to a crystal that really has none."], "caution": "The crystal's structure or ground state is in some doubt; see the notes after the results.", "values": {"mean_charges_e": {"K": 0.84, "Pt": 0.82, "O": -1.04}, "charges_of_unlike_sites_e": {"Pt1": 0.85, "Pt2": 0.8}, "mean_basin_volumes_Å3": {"K": 19.7, "Pt": 22.5, "O": 14.3}}, "structure": {"cell": {"a": 6.06, "b": 9.278, "c": 11.522}, "sites": [["K", "4c", 0, 0.2825, 0.25], ["K", "8f", 0, 0.354, 0.5666], ["Pt", "4a", 0, 0, 0], ["Pt", "4c", 0, 0.9163, 0.25], ["O", "16h", 0.2094, 0.0878, 0.6139]], "relaxed_in": "r²SCAN", "starting_structure": "a measured one from the Crystallography Open Database"}, "ground_state": {"method": "r²SCAN", "program": "our DFT code", "energy_above_hull_meV_per_atom": 0, "magnetic_order": "ferromagnetic", "kind_of_order_is_decided_in_this_method": false}, "notes_on_the_results": {"notes": ["The remaining notes are on the crystal's structure and ground state.", "The magnetic order is undecided, since the lowest states are too close to rank with confidence.", "In r²SCAN, a gap as narrow as this crystal's is often half the real one, or less."]}, "run_times": {"this_property": ["Our DFT code, r²SCAN single point with Bader charges (18 atoms, 288 k-points, spin-polarised): 42 s on 16 vCPUs (AMD EPYC)."]}}